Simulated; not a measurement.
{"series": "Capture at the levels of H_i in monoclinic HfO₂", "what_changes": "the charge", "about": "These values are gathered from the members' own records, and the series may have further members that aren't given here. A pair of members is compared in the methods that have both. The methods disagree on it if two put it in opposite orders, each by more than any stated margin, and it's otherwise too close to tell if one is within that margin. Signs are counted likewise. A percentage is null where the mean size is within the margin. Agreement between methods doesn't show that they're right.", "quantities": [{"quantity": "the level above the valence band, in eV", "methods_and_checks": ["DFT, in supercells of 120 to 224 sites, with the screened hybrid HSE06, r²SCAN with 1/ε∞ of exact exchange (DD-r²SCAN), the middle-range hybrid HISS and plain r²SCAN. Each has its own band edges and its own curves, along the line between the two charges' minima. A small v is a vacancy. HSE06's levels passed their lab check, missing 55 measured ones, mostly in Si, Ge and GaN, by 0.13 eV on average (10% of the gap), while HISS's and r²SCAN's failed it. HSE06's differences within a host missed by 0.14 eV, nearly their own mean size, its only three in oxides were about 0.4 eV too shallow, and no gate oxide or silicon nitride was checked."], "members": [{"member": "(+1/0)", "note": "0 is never the stable charge. Its own record has further notes. It's outside the gap in r²SCAN.", "HSE06": 5.47, "DD-r²SCAN": 5.99, "HISS": 6.23, "r²SCAN": 4.6}, {"member": "(0/-1)", "note": "0 is never the stable charge.", "HSE06": 2.68, "DD-r²SCAN": 3.2, "HISS": 3.3, "r²SCAN": 1.99}], "agreement": {"margin": 0.03, "all methods": {"on_each_member's_sign": {"agree": 2, "disagree": 0}, "on_each_pair's_order": {"disagree": 0}}, "DD-r²SCAN against HSE06": {"on_each_member's_sign": {"agree": 2, "disagree": 0}, "on_each_pair's_order": {"disagree": 0}, "mean_difference": 0.52, "mean_absolute_difference_as_percent_of_the_mean_size": 12.8, "mean_absolute_difference_in_changes_between_members_as_percent_of_their_mean_size": 0.0}, "HISS against HSE06": {"on_each_member's_sign": {"agree": 2, "disagree": 0}, "on_each_pair's_order": {"disagree": 0}, "mean_absolute_difference_as_percent_of_the_mean_size": 16.9, "mean_absolute_difference_in_changes_between_members_as_percent_of_their_mean_size": 5.0}, "r²SCAN against HSE06": {"on_each_member's_sign": {"agree": 2, "disagree": 0}, "on_each_pair's_order": {"disagree": 0}, "mean_difference": -0.78, "mean_absolute_difference_as_percent_of_the_mean_size": 19.1, "mean_absolute_difference_in_changes_between_members_as_percent_of_their_mean_size": 6.5}}}, {"quantity": "the mean of the two charges' relaxation energies, in eV", "methods_and_checks": ["DFT, in supercells of 120 to 224 sites, with the screened hybrid HSE06, r²SCAN with 1/ε∞ of exact exchange (DD-r²SCAN), the middle-range hybrid HISS and plain r²SCAN. Each has its own band edges and its own curves, along the line between the two charges' minima. A small v is a vacancy. These missed their lab check: 20 in HSE06, mostly in GaN, were too large by 0.17 eV on average (53% of their mean), as an offset and not a factor, though changes within a host were good to 28%."], "members": [{"member": "(+1/0)", "note": "0 is never the stable charge. Its own record has further notes. HSE06's, DD-r²SCAN's, HISS's and r²SCAN's rest on an extended curve.", "HSE06": 0.88, "HISS": 1.02}, {"member": "(0/-1)", "note": "0 is never the stable charge.", "HSE06": 1.83, "DD-r²SCAN": 1.92, "HISS": 2.0, "r²SCAN": 1.7}]}, {"quantity": "the classical barrier to capturing an electron, in eV, where the level is in the gap and the curves give one under 2.5", "methods_and_checks": ["DFT, in supercells of 120 to 224 sites, with the screened hybrid HSE06, r²SCAN with 1/ε∞ of exact exchange (DD-r²SCAN), the middle-range hybrid HISS and plain r²SCAN. Each has its own band edges and its own curves, along the line between the two charges' minima. A small v is a vacancy. These missed their lab check: half of 16 in HSE06 were 0.12 to 2.3 eV where the measured activation energy is under 0.09, so a high one doesn't show that the real capture is slow."], "members": [{"member": "(+1/0)", "note": "0 is never the stable charge. Its own record has further notes. HSE06's, DD-r²SCAN's and HISS's rest on an extended curve.", "HSE06": 0.09, "DD-r²SCAN": 0.03, "HISS": 0.09}, {"member": "(0/-1)", "note": "0 is never the stable charge.", "r²SCAN": 0.09}]}]}